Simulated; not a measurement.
{"formula": "Y2NiIr2", "space_group": "Immm", "property": "plasma frequency and Fermi velocity", "method": {"name": "r²SCAN", "program": "The DFT code and BoltzTraP2 26.3.1", "known_error": "In our tests on 28 metals, its plasma frequencies missed the measured ones by 13% in the median and were mostly too high, most of all in the magnets Fe and FeSn, at 1.7 and 2.6 times the measured."}, "notes": ["BoltzTraP2 interpolated the bands from 2325 irreducible k-points. The sums over the Fermi surface are at 300 K, without spin–orbit coupling. The plasma frequency is Drude's, unscreened. All electrons are taken to have one mean free path λ, which isn't calculated. Correlations that make electrons heavier are left out."], "values": {"plasma_frequency_eV": 3.32, "rms_fermi_velocity_1e5_m_per_s": 3.96, "resistivity_times_mean_free_path_1e-16_ohm_m2": 19.1, "lowest_plasma_frequency_eV": 2.66, "highest_plasma_frequency_eV": 3.76, "resistivity_times_mean_free_path_along_best_axis_1e-16_ohm_m2": 15.8, "resistivity_times_mean_free_path_along_worst_axis_1e-16_ohm_m2": 27.9}, "structure": {"cell": {"a": 4.206, "b": 5.481, "c": 8.292}, "sites": [["Y", "4i", 0, 0, 0.2998], ["Ni", "2b", 0, 0.5, 0.5], ["Ir", "4g", 0, 0.2554, 0]], "relaxed_in": "r²SCAN", "starting_structure": "a calculated one from the Alexandria database"}, "ground_state": {"method": "r²SCAN", "program": "dft", "energy_above_hull_meV_per_atom": 37, "magnetic_order": "none"}, "notes_on_the_results": {"notes": ["The plasma frequency is 3.76 eV along b, 3.45 along a and 2.66 along c, with a root mean square of 3.32. On their own k-mesh, these sums have 0.52 states per eV and atom at the Fermi level.", "The resistivity times λ is 15.8 × 10⁻¹⁶ Ω m² along b, 17.3 along a and 27.9 along c, with a harmonic mean of 19.1."]}, "run_times": {"this_property": ["r²SCAN single point with band energies, 5 runs (5 atoms, 576 k-points): from 16 s (bands at 132 k-points) to 26 s (bands at 320 k-points) on 4 vCPUs (AMD EPYC), summing to 1.8 min.", "r²SCAN single point with band energies, 3 runs (5 atoms, 576 k-points): from 7 s (bands at 887 k-points) to 15 s (bands at 1,162 k-points) on 16 vCPUs (AMD EPYC), summing to 34 s.", "BoltzTraP2, band interpolation and Boltzmann transport, 4 runs (5 atoms, 5 bands): from 6 s (132 irreducible k-points) to 27 s (2,325 irreducible k-points) on 4 vCPUs (Intel Xeon), summing to 48 s.", "Together these used 19 vCPU-minutes."]}}